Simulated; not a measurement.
{"formula": "Mo2O3", "space_group": "R-3c", "property": "pair of antisites", "of": {"defect": "Mo and O on each other's sites", "ends_as": "another defect, in which an exchanged atom lies far from the site that it was given", "charge": 0}, "method": {"name": "r²SCAN+U (U = 2.7 eV on Mo) supercell, relaxed in a fixed cell", "program": "dft", "known_error": "It wasn't checked against measurement; in our tests larger cells changed it by up to 0.52 eV, and may change it by more where the two atoms aren't neighbours or leave their sites."}, "notes": ["Two nearby atoms of unlike elements, from among Mo and O, were exchanged in an antiferromagnetic supercell of 80 atoms that repeats every 10.6 Å, and all atoms were relaxed in the fixed cell.", "Only the neutral defect was calculated, though in a crystal with a gap a charged one may cost less.", "The remaining notes are on the crystal's structure and ground state.", "The gap in r²SCAN+U may be too narrow, but a U on Mo or W can also open a gap in a crystal that is really a metal.", "r²SCAN+U can choose the wrong magnetic order, or give one to a crystal that really has none."], "caution": "Some of these results are doubtful; see the notes after them.", "values": {"energy_to_exchange_two_nearby_atoms_eV": 11.5}, "structure": {"cell": {"a": 5.293, "c": 14.885}, "sites": [["Mo", "12c", 0, 0, 0.1546], ["O", "18e", 0.3099, 0, 0.25]], "relaxed_in": "r²SCAN+U (U = 2.7 eV on Mo)", "starting_structure": "a calculated one from the Open Quantum Materials Database"}, "ground_state": {"method": "r²SCAN+U", "program": "dft", "energy_above_hull_meV_per_atom": 0, "magnetic_order": "antiferromagnetic"}, "notes_on_the_results": {"notes": ["Those differ slightly, which adds to the error of any difference between the runs, and can by itself fail a check.", "The cheapest pair that stays exchanged is Mo–O (3.63 Å), whose exchange takes 11.50 eV.", "The exchanged O ends 1.3 Å and the exchanged Mo ends 2.1 Å from the site that it was given, so the energy is that of what the swap turns into, and not of a plain pair of antisites. The distances that shorten by 0.4 Å or more, to under 3.6 Å, are 1 Mo–O from 2.84 to 1.71 Å, 1 Mo–Mo from 3.99 to 2.78 Å, 2 Mo–O from 3.13 to 2.07 Å, 2 Mo–O from 3.13 to 2.18 Å, 1 Mo–O from 4.42 to 2.19 Å, 1 Mo–Mo from 4.90 to 3.09 Å and 15 more, which may include new bonds. In all, 2 O and 1 Mo move by 1.0 to 2.1 Å.", "The exchanged atoms' moments: Mo +1.4 μB, against +1.7 on its own site. Each is counted in a sphere whose size follows the atom's shortest bond, so part of a change can come from that. It has a net moment of 2.00 μB. The crystal's gap in r²SCAN+U is 3.40 eV, and the swap leaves 2.0 electrons in it, about 0.5 eV above the valence band, and 1.0 empty states in it, about 1.6 eV above the valence band, and 1.0 empty states in it, about 2.0 eV above the valence band, and 6.0 empty states in it, about 2.7 eV above the valence band (from 2.4 to 3.1 eV in this cell). Further empty levels lie down to about 0.3 eV under the conduction band, and further filled levels lie up to about 0.3 eV above the valence band.", "With a U, electrons can settle in several states. Those beside the swap weren't fully searched, and no start moved an electron between atoms, so a lower state may have been missed.", "A learned potential (PET-OMat) gave DFT its first guesses, and found no other low minimum by pushing the atoms around this pair, leaving aside any in which it goes back. Also relaxed: Mo–O (3.92 Å), 0.77 eV higher. Mo–O (2.17 Å), Mo–O (2.11 Å) and Mo–O (3.99 Å) don't count, since on relaxing one of the two atoms goes back to its own site. But the exchange of Mo–O (3.99 Å) then leaves another defect, with an atom of Mo 2.3 Å from the nearest Mo site. That takes only about 6.6 eV, on the relaxation's k-points and with no further check, so the crystal may disorder more easily than its swap suggests. The relaxation kept any symmetry that the pair has, which may be all that stops its atoms from going back.", "The remaining notes are on the crystal's structure and ground state.", "The crystal's relaxation moved far from the starting structure.", "The lowest calculated mixture of competing phases rests on the fitted energy of Mo, with which that metal's compounds are usually off by 0.1 eV for each of its atoms, and seldom by over 0.3. Alloys and other metal-rich compounds of Mo are left out in r²SCAN+U, and one of them might lower the mixture.", "A U works against bonds between atoms of Mo or W, and favours moments in their place. In this crystal, atoms of Mo or W have moments, and their polyhedra share edges or faces. Not all such neighbours really bond. But if these do, their moments, their couplings and the gap may be false, and a form with shorter bonds may be more stable. An oxide may also seem much more stable than it is: of 36 with such moments, the U lowered the energy above the hull in 28, and by over 100 meV per atom in 11."]}, "run_times": {"this_property": ["The learned potential PET-OMat, relaxations of a supercell with an antisite pair, 2 runs (80 atoms): 58 s (2 defect positions) and 2.8 min (3 defect positions) on 16 vCPUs (AMD EPYC).", "r²SCAN+U relaxation in a fixed cell, 9 runs (80 atoms, 9 k-points, spin-polarised): from 57 s (5 steps) to 15 min (43 steps) on 16 vCPUs (AMD EPYC), summing to 51 min.", "r²SCAN+U single point, 7 runs (80 atoms, spin-polarised): from 60 s to 97 s (both of those: 9 k-points) on 16 vCPUs, summing to 8.9 min.", "r²SCAN+U single point, 2 runs (10 atoms, spin-polarised): 9 s (128 k-points) and 10 s (72 k-points) on 4 vCPUs (Intel Xeon Platinum 8488C).", "r²SCAN+U relaxation in a fixed cell, with its SCF unconverged (80 atoms, 9 k-points, spin-polarised): 12 min on 16 vCPUs (AMD EPYC).", "r²SCAN+U relaxation in a fixed cell (80 atoms, 9 k-points, spin-polarised, 28 steps): 2.2 h on 32 vCPUs (AMD EPYC).", "Together these used 89 vCPU-hours.", "Its runs, timed or not, include those on the perfect crystal."]}}